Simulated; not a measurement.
{"property": "binding of a point defect to a dislocation", "host": "GaAs", "host_structure": "zinc-blende", "dislocation": "Frank partial of vacancy type", "burgers_vector": "1/3⟨111⟩, 3.27 Å long", "line": "⟨110⟩", "fault_plane": "{111}", "core": "Ga core", "form": "a bonding that the learned potential proposed, split or spread over 8 Å", "defect": "Te in place of As", "series": ["Substitutes for As, and its vacancy, at the Frank partial of vacancy type (Ga core) in GaAs, by defect", "Te in place of As at the dislocations of GaAs, by dislocation"], "definition": "The defect's energy in the perfect crystal less that at its best place found at the core, each over the same cell without it, so that a positive value means attraction. The defect is defined by the atoms added and removed, and may take any shape. The main value has the Fermi level at the middle of each method's own gap, and on each side the charge that HSE06 makes stable there, among those found. The cores' own bands keep their filling.", "cell": "A periodic cell of 616 atoms, 16.0 Å long along the line, has two straight dislocations of opposite sign, joined by a ribbon of intrinsic stacking fault. Each lies 18 Å from the nearest other, and the cell was strained to cancel its mean stress, except along the line. The two cores are chemically unlike, and can carry opposite charges, which shifts each one's electrostatic potential. One dislocation takes the defect.", "method": "Plane-wave PAW DFT in our DFT code, at 0 K, with no vibrations or spin–orbit coupling. Every run has a cutoff of 330 eV (the middle of its fade, and below the program's default for many elements), with our DFT code's larger frozen core for As, and Gaussian smearing of 0.01 eV. r²SCAN relaxed the structures, at its own lattice. The values in HSE06 and a dielectric-dependent r²SCAN hybrid (8.6% exact exchange, which is 1/ε∞ in r²SCAN) are single points on those. Each supercell's energy follows our DFT code's search for lower electronic states, magnetic ones included. The reference is a perfect supercell of 576 atoms with the same length along the line. Forces are under 0.02 eV/Å, at the k-point (¼, ¼, ¼). Charged cells have Kumagai and Oba's correction, with r²SCAN's static permittivity (a mean of 13.7), and the two cells are aligned by the potential at the atoms farthest from the cores. A charge counts only where our own test finds its carriers bound to the defect, and not spread through the cell or along a core. A carrier that only a hybrid's own relaxation would trap is missed.", "search": "At the core the learned potential PET-MAD made 61 relaxations, from unlike sites and from random leaps. At each charge of the main search another learned potential relaxed 41 starts. DFT relaxed 12 structures: the lowest of those and some sites picked for their strain or bonding, and at other charges its own lowest and some with a bond opened. The perfect crystal was searched likewise, with 3 in DFT.", "known_errors": "This kind of calculation missed its small check against measurements. In Si, r²SCAN binds neutral O 44% and neutral B 90% more strongly than measured, and neutral Au 53% more weakly, though measurements average over sites. A weaker check of sites, mostly against images of nitride alloys, passed with 9 of 10: in eight cases in GaN, AlN and diamond (four from one experiment) r²SCAN puts the solute on the observed side of the core, as its size alone would, and in GaN it picks the dislocation that gathers more Al, but not the one that gathers more Mg. Binding energies in other hosts, and the charge levels, are unchecked. In 15 repeats, a cell with 1.8 times the atoms changed r²SCAN's binding by 0.025 eV (3%) on average, and by up to 0.08 eV (20%) for a charged dopant in GaAs. In 5, a longer line changed it by 0.016 eV (1%) on average. In 29 random cases, two searches from different seeds, one twice as wide and neither with exchanges of atoms, gave main values within 0.05 eV in 25. For a vacancy and an interstitial in SiC they differed by 0.6 and 0.7 eV (19 and 66%). In 6 cases the energy at some charge differed by over 0.1 eV, so the other charges and the levels are less sure. On 67 bindings in 14 semiconductors, r²SCAN in VASP differed by 0.024 eV (2%) on average, and at most by 0.18 eV (43%), for Cu in InP. That leaves out five in which VASP ended in another spin state, and those in which it gave no value. In 58 tests of r²SCAN, PBEsol and RPBE on small cells, these settings gave forces within 0.5% of those at 600 eV with the default cores.", "doubts": ["A charged defect's binding here includes the electrostatic potential of a charged line, which depends on the distance to the other core, and in a real crystal on its screening."], "charge": {"at_the_core": 1, "in_the_perfect_crystal": 1}, "binding_energy_eV": {"r²SCAN": 0.4, "HSE06": 0.37, "dielectric-dependent r²SCAN hybrid": 0.41}, "agreement": "All find attraction. They span 0.04 eV, or 10% of their mean size.", "by_charge": {"+1": {"r²SCAN at the core": "4 Ga at 2.75–2.93 Å, 0.0 μB", "r²SCAN in the perfect crystal": "4 Ga at 2.68–2.69 Å, 0.0 μB", "binding_eV": {"r²SCAN": 0.4, "HSE06": 0.37}}, "0": {"r²SCAN at the core": "leaves electrons in a band", "r²SCAN in the perfect crystal": "leaves electrons in a band"}, "−1": {"r²SCAN at the core": "leaves electrons in a band", "r²SCAN in the perfect crystal": "leaves electrons in a band"}}, "charge_levels": {"about": "Transitions between the charges that count, in eV above the perfect crystal's valence edge, so with no shallow, hydrogen-like ones. HSE06 has only the charges that r²SCAN makes stable in or near its gap, at the core or in the crystal. The core's are given only within the window in which the clean core stays neutral, as judged by the clean array's bands and by opening a bond to trap two carriers.", "r²SCAN": {"crystal's_gap": 0.96, "in_the_perfect_crystal": "none found", "window": [0.09, 0.85], "at_the_core": "none found", "binding_eV_with_the_Fermi_level_at_the_window's_ends": [0.4, 0.4]}, "HSE06": {"crystal's_gap": 1.36, "in_the_perfect_crystal": "none found", "window": [0.1, 1.22], "at_the_core": "none found", "binding_eV_with_the_Fermi_level_at_the_window's_ends": [0.37, 0.37]}}, "by_place": {"about": "r²SCAN's binding at each unlike place that it relaxed, with the charge +1 there and in the perfect crystal.", "columns": ["x from the core's middle (Å)", "y", "the clean site's volume (% over the crystal's)", "nearest atoms", "binding (eV)"], "rows": [[5.3, 1.1, 14.7, "4 Ga at 2.75–2.93 Å", 0.4], [5.3, 1.1, 12.3, "4 Ga at 2.74–2.92 Å", 0.33], [-1.0, -0.5, -3.0, "5 Ga at 2.67–2.98 Å", 0.29], [-1.0, -0.5, -7.1, "5 Ga at 2.67–2.99 Å", 0.27], [14.7, -5.6, 0.1, "4 Ga at 2.68–2.69 Å", -0.03, "between the dislocations"]]}, "structures_in_r²SCAN": {"about": "Of the main states. Atoms are given in Å from the guest, with z along the line, and at the core y normal to {111}. The crystal's nearest neighbours are 2.45 Å apart. A Löwdin charge depends on its basis, and suits only a comparison of the two places.", "clean_core": {"period_ang": 8.02, "in_8.02_ang_of_line": {"rings_of_3_4_5_or_7_atoms": {"4": 2, "5": 7, "7": 6}, "atoms_without_their_four_usual_neighbours": {"As bonded to 5 Ga": 2, "Ga bonded to 3 As and 1 Ga": 6}}, "shortest_and_longest_bonds_ang": {"Ga–As": [2.38, 2.72], "Ga–Ga": [2.4, 2.47]}, "least_and_greatest_bond_angle_deg": [75, 157]}, "at_the_core": {"ang_from_the_core's_middle": 5.4, "side": "away from the extra half-plane (stretched)", "clean_site's_Voronoi_volume_percent_over_the_crystal's": 14.7, "clean_site's_neighbours": {"Ga": 4}, "electron's_potential_energy_at_the_clean_site_over_the_far_atoms'_eV": -0.18, "nearest_atoms": "4 Ga at 2.75–2.93 Å", "ang_off_its_site": 0.04, "host_atoms_that_moved_over_0.3_bonds": 0, "Lowdin_charge_e": 0.2, "moment_added_to_the_cell_muB": 0.0, "charge_correction_eV": 0.05, "atoms": ["Te 0.00 0.00 0.00", "Ga 1.43 0.91 -2.16", "Ga 1.43 0.91 2.16", "Ga -2.40 1.47 -0.01", "Ga 0.03 -2.93 0.01", "As 0.09 -0.01 4.04", "As 0.09 -0.01 -4.04", "As -3.53 0.83 2.03", "As -3.54 0.83 -2.06", "As 1.27 -3.46 -2.03", "As 1.27 -3.46 2.05", "As 3.72 -0.03 -2.00", "As 3.72 -0.03 2.02", "As 1.60 3.41 2.01", "As 1.60 3.41 -2.04", "As -1.90 3.88 -0.02", "Ga 0.51 4.36 -0.02"]}, "in_the_perfect_crystal": {"nearest_atoms": "4 Ga at 2.68–2.69 Å", "ang_off_its_site": 0.0, "host_atoms_that_moved_over_0.3_bonds": 0, "Lowdin_charge_e": 0.3, "moment_added_to_the_cell_muB": 0.0, "charge_correction_eV": 0.06, "atoms": ["Te 0.00 0.00 0.00", "Ga -1.27 0.90 2.19", "Ga -1.27 0.90 -2.19", "Ga 2.53 0.90 0.00", "Ga 0.00 -2.69 0.00", "As 0.01 -0.01 4.05", "As 0.01 -0.01 -4.05", "As 1.18 -3.30 2.03", "As -2.35 -3.30 0.00", "As 1.18 -3.30 -2.04", "As 3.51 -0.01 -2.04", "As 3.51 -0.01 2.04", "As -3.52 -0.01 -2.02", "As -3.52 -0.01 2.02", "As -1.17 3.32 2.02", "As 2.33 3.32 0.00", "As -1.17 3.32 -2.02"]}}, "run_times": ["r²SCAN relaxation of the host alone in the dipole's cell, with a search for lower electronic states, in our DFT code (616 atoms): 56 s on one H200.", "a search of a defect's sites and shapes, with the learned potential PET-MAD, 2 runs (576 to 616 atoms): 152 to 187 s each on 16 vCPUs (AMD EPYC, Intel Xeon).", "r²SCAN relaxation of the defect in the dipole's cell, with a search for lower electronic states, in our DFT code, 12 runs (616 atoms): 57 to 158 s each on one H100.", "relaxations with a learned potential, and not DFT, 6 runs (576 to 616 atoms): 4 to 5 s each on one shared H100.", "HSE06 single point of the defect in the dipole's cell, with a search for lower electronic states, in our DFT code (616 atoms): 137 s on one H100.", "HSE06 single point of the host alone in the dipole's cell, with a search for lower electronic states, in our DFT code (616 atoms): 108 s on one H200.", "r²SCAN relaxation of carriers that the clean core traps, in the dipole's cell, with a search for lower electronic states, in our DFT code, 2 runs (616 atoms): 59 to 102 s each on one H200.", "HSE06 single point of carriers that the clean core traps, in the dipole's cell, with a search for lower electronic states, in our DFT code (616 atoms): 102 s on one H200.", "dielectric-dependent r²SCAN hybrid single point of the defect in the dipole's cell, with a search for lower electronic states, in our DFT code (616 atoms): 170 s on one H100.", "dielectric-dependent r²SCAN hybrid single point of the host alone in the dipole's cell, with a search for lower electronic states, in our DFT code (616 atoms): 134 s on one H200.", "r²SCAN relaxation of the host alone in the perfect supercell, with a search for lower electronic states, in our DFT code (576 atoms): 41 s on one H100.", "r²SCAN relaxation of the defect in the perfect supercell, with a search for lower electronic states, in our DFT code, 2 runs (576 atoms): 46 to 58 s each on one H200.", "r²SCAN relaxation of the defect in the perfect supercell, with a search for lower electronic states, in our DFT code (576 atoms): 104 s on one H100.", "HSE06 single point of the defect in the perfect supercell, with a search for lower electronic states, in our DFT code (576 atoms): 104 s on one H200.", "HSE06 single point of the host alone in the perfect supercell, with a search for lower electronic states, in our DFT code (576 atoms): 87 s on one H200.", "dielectric-dependent r²SCAN hybrid single point of the defect in the perfect supercell, with a search for lower electronic states, in our DFT code (576 atoms): 125 s on one H200.", "dielectric-dependent r²SCAN hybrid single point of the host alone in the perfect supercell, with a search for lower electronic states, in our DFT code (576 atoms): 114 s on one H200."]}